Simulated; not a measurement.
{"formula": "Si2ON2", "space_group": "Cmc2_1", "property": "point defect", "of": {"defect": "O vacancy"}, "method": {"name": "r²SCAN supercell at one k-point, searched from several starting structures in PBEsol, corrected for its size, and set against HSE06's band edges, with the energies of the states that are stable or nearly so from a larger supercell of 160 atoms", "program": "VASP 6.6.1, with our DFT code for the band edges and the permittivity, and pydefect 0.10.1 for the correction", "known_error": "Seven anion vacancies' levels were 0.6 eV from measured ones on average; formation energies were 0.5 eV off for Schottky and Frenkel pairs, nearly all in halides, and a like calculation of neutral oxygen vacancies was 0.8 eV off; those tests had no larger supercell."}, "notes": ["Charges from +2 to −4 were calculated, in a supercell of 80 atoms whose images lie 10.5 Å apart. There, at one mean-value k-point, away from Γ, VASP relaxed 21 defect structures with PBEsol, and then, with r²SCAN, the best at each charge that the defect held. A relaxation stops, often at its first step in the second functional, once it is predicted to gain under 4 meV more in the first or 8 meV in the second, and that gain is counted. One that runs out of steps may have up to 50 meV left. The size correction (after Kumagai and Oba) uses a static permittivity of 5.3 to 6.4 by axis.", "The remaining notes are on the crystal's structure and ground state.", "The gap in r²SCAN is typically 20 to 30% too narrow, by our tests."], "caution": "Some of these results are doubtful; see the notes after them.", "values": {"host_band_gap_eV": 6.61, "stable_charges": [2, 0, -1, -2], "further_charges_may_be_stable": true, "transition_levels": [{"charges": "+2/0", "above_valence_band_eV": 1.32, "below_conduction_band_eV": 5.29}, {"charges": "0/-1", "above_valence_band_eV": 5.72, "below_conduction_band_eV": 0.89}, {"charges": "-1/-2", "above_valence_band_eV": 6.44, "below_conduction_band_eV": 0.16}], "formation_energy_with_fermi_level_at_valence_band_top_eV": {"+2": -1.34, "+1": 0.2, "0": 1.29, "-1": 7.0, "-2": 13.45, "-3": 20.19}, "formation_energy_with_fermi_level_in_mid_gap_eV": 1.29, "growth_for_these_energies": {"favours_the_defect": "most", "chemical_potentials_from_elements_at_0_K_eV": {"O": -4.66}, "in_equilibrium_with": ["elemental Si", "solid Si₃N₄ from the Materials Project"]}, "opposite_growth": {"chemical_potentials_from_elements_at_0_K_eV": {"O": -3.68}, "in_equilibrium_with": ["N₂ gas at 1000 K and 1 bar", "solid SiO₂ from the Materials Project"], "adds_to_formation_energy_eV": 0.99}, "unpaired_electrons": {"+2": 0, "0": 0, "-1": 1, "-2": 0}, "capture_of_a_carrier": {"charge_before": 2, "captures": "electron", "zero_phonon_line_eV": 5.07, "relaxation_energy_eV": 2.17, "mean_phonon_energy_meV": 56, "huang_rhys_factor": 38.4, "classical_barrier_to_nonradiative_capture_eV": 0.97, "emission_peak_if_radiative_eV": 2.9, "emission_width_at_300_K_eV": 0.92}}, "structure": {"cell": {"a": 8.885, "b": 5.501, "c": 4.856}, "sites": [["Si", "8b", 0.1768, 0.1506, 0], ["O", "4a", 0, 0.2108, 0.0513], ["N", "8b", 0.2183, 0.1241, 0.6552]], "relaxed_in": "r²SCAN", "starting_structure": "a measured one from the Crystallography Open Database"}, "ground_state": {"method": "r²SCAN", "program": "our DFT code", "energy_above_hull_meV_per_atom": 0, "magnetic_order": "none"}, "notes_on_the_results": {"notes": ["Aligned by the mean electrostatic potential, HSE06's valence-band top lies 0.71 eV below r²SCAN's, and its conduction-band bottom 0.27 eV above r²SCAN's, whose gap is 5.63 eV with the supercell's settings. Unless it is said below, a deep level stays put while those edges move, so its depth changes by that edge's shift.", "With r²SCAN, VASP also relaxed the states that are stable or nearly so in a larger supercell, of 160 atoms whose images lie 13.2 Å apart, and corrected them likewise. That changed their energies by −0.04 eV at +2, −0.04 eV at +1, −0.06 eV at 0, −0.04 eV at −1, +0.03 eV at −2 and +0.09 eV at −3. The results include those changes, while the structures, the relaxation that follows a capture and any other state's energy are the first cell's. Counting from the valence-band top, the first cell alone gave (+2/0) at 1.32 eV; (0/−1) at 5.70 eV; (−1/−2) at 6.37 eV.", "The level (+2/0) takes more than one electron at once (negative U), and there the charge +1 lies 0.22 eV higher.", "At a charge of +2, its 2 nearest Si (at first 1.62 Å away) move about 0.55 Å outwards. At a charge of 0, its 2 nearest Si (at first 1.62 Å away) move about 0.25 Å inwards. At a charge of −1, with one unpaired electron and 55% of the atoms' spin on two Si and two N, its 2 nearest Si (at first 1.62 Å away) move about 0.35 Å inwards. At a charge of −2, one O atom nearby moves 1.0 Å away from the site, and then has 2 Si at 1.73 Å.", "At a charge of +2 the defect can capture an electron from the conduction-band bottom, which frees 5.07 eV. The atoms then move, by 4.0 amu^½ Å in mass-weighted distance, and give 2.17 eV to phonons, so the emission peaks at 2.90 eV. Of that relaxation, 0.25 eV is the correction for the cell's size, mostly for the ions' polarisation beyond it. The motion and its forces are only those within the cell. By the forces that set off that motion, the phonons' mean energy is 56 meV, and so the Huang–Rhys factor is 38. That makes the band 0.82 eV wide at half its height in the cold, and 0.92 eV at 300 K. The two states' parabolas cross 0.97 eV up, which is the classical barrier to capture without light. Any error in HSE06's gap passes into these energies. This capture is at the level (+2/+1), 1.54 eV above the valence-band top and 5.07 eV below the conduction-band bottom. That isn't among the levels above, since the state at a charge of +1 misses being stable by 0.22 eV where it comes nearest. In that state, with one unpaired electron and 91% of the atoms' spin on two Si and six N, its 2 nearest Si (at first 1.62 Å away) move about 0.1 Å outwards. Stiff modes rule the phonons' mean energy, so the Huang–Rhys factor is a lower bound. The electron is taken from its band's edge, though by this method it first traps itself in this crystal, by perhaps 0.17 eV, which would lower the zero-phonon line by as much. In our tests in GaN, this method's emission peaks were 0.15 to 0.9 eV too low.", "That near the conduction-band bottom, and at so high a charge, (−1/−2) may not lie in the gap at all, given the error of the correction for the cell's size.", "With the Fermi level at the conduction-band bottom, N on O's site and a distant vacancy of N together cost 1.5 eV less, so there this vacancy may turn into such a pair.", "With the Fermi level at the valence-band top, the formation energy is 27.82 eV at a charge of −4. By these runs that charge is never stable, and in a larger cell the defect may not keep it.", "N₂ and O₂ are taken as no richer than at 1000 K and 1 bar, and all else is at 0 K. With the Fermi level less than 0.67 eV above the valence-band top its energy is below zero, so it would form until it had pushed the Fermi level back.", "At a charge of −3, where it isn't stable, the last carriers may be the band's own, which only so small a cell holds near the defect. The size correction reaches 2.5 eV in the first supercell, so the energy at a charge of −3 is less sure. The level (−1/−2) lies inside r²SCAN's own conduction band, and would leave the gap if it moved with that edge to HSE06's. By this method, the last electron at a charge of −2 is bound hardly more deeply, if at all, than one that traps itself in the perfect crystal, which gains perhaps 0.17 eV with its self-interaction avoided. So it may belong or pass to the host, and that charge may not be stable. Only the nearest neighbours are listed, so longer bonds may be left out. HSE06 often makes so wide a gap too narrow, by a few tenths of an eV or, in the widest, by over 2 eV, so levels may lie further from one edge or both than is given, and one just inside the true gap may be missed. The edges' error also passes into the formation energies of charged states, and of those with a shallow or localised carrier."]}, "run_times": {"this_property": ["Our DFT code, r²SCAN single point (10 atoms, 72 k-points): 4 s on 4 vCPUs (AMD EPYC).", "Our DFT code, HSE06 single point with band energies (10 atoms, 60 k-points, bands at 2 k-points): 28 s on 16 vCPUs (AMD EPYC).", "Our DFT code, r²SCAN single point with band energies (10 atoms, 180 k-points, bands at 4 k-points): 5 s on 4 vCPUs (AMD EPYC).", "Our DFT code, r²SCAN DFPT Γ-point phonons, permittivity and Born charges with their ground state (10 atoms, 72 k-points, further k-points of its own for the field's response): 14 s on 16 vCPUs (AMD EPYC).", "pydefect, finite-size charge corrections, 30 runs: 1 to 4 s each on 4 vCPUs, summing to 62 s.", "Its runs, timed or not, include those on the perfect crystal, and any on an element, but not those behind its hull of competing phases."]}}